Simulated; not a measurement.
{"formula": "YCoO3", "space_group": "Pnma", "property": "point defect", "of": {"defect": "V on Co's site"}, "method": {"name": "HSE06 supercell at one k-point, with the atoms held where r²SCAN left them after a search in PBEsol, and corrected for its size", "program": "VASP 6.6.1, with our DFT code for the band gap and the permittivities, and pydefect 0.10.1 for the correction", "known_error": "Twelve levels of V to Ni in five semiconductors, none an oxide or halide, lay 0.2 eV too near the valence band on average and up to 0.75."}, "notes": ["Charges from +2 to −2 were calculated, in a supercell of 80 atoms whose images lie 10.3 Å apart. There, at one mean-value k-point, away from Γ, VASP relaxed 27 defect structures with PBEsol, and then, with r²SCAN, the best at each charge that the defect held. A relaxation stops, often at its first step in the second functional, once it is predicted to gain under 4 meV more in the first or 8 meV in the second, and that gain is counted. One that runs out of steps may have up to 50 meV left. The size correction (after Kumagai and Oba) uses a static permittivity of 16.7 to 17.5 by axis.", "VASP then ran HSE06 on five of the defect's structures and on the perfect cell, with the atoms held. Those are the states that were stable in r²SCAN or might become so, with any other spin that lay lowest in PBEsol but that neither of the two could hold, and the hybrid hasn't tested any other charge. The valence-band top is the perfect cell's highest level, moved by r²SCAN's step from its k-point to the true top, and the gap of 3.2 eV is HSE06's by our DFT code.", "Where V has a partly filled d or f shell, its levels are less sure, since its structures and spins come from semilocal functionals, and a hybrid too can misplace such a shell.", "Only the nearest neighbours are listed, so longer bonds may be left out. The host's Co may turn high-spin beside a defect, which wasn't sought, so lower states may have been missed.", "HSE06 may make the gap of a non-magnetic compound of Co far too wide, as it does pyrite's by over 1 eV, so levels may lie nearer one edge or both than is given.", "The remaining notes are on the crystal's structure and ground state.", "A real form can lie above another if it is made at high pressure or temperature. DFT can also misrank two forms, as r²SCAN puts rutile above anatase, and hcp Co above bcc."], "caution": "Some of these results are doubtful; see the notes after them.", "values": {"host_band_gap_eV": 3.17, "stable_charges": [2, 0, -1], "further_charges_may_be_stable": true, "transition_levels": [{"charges": "+2/0", "above_valence_band_eV": 1.48, "below_conduction_band_eV": 1.69}, {"charges": "0/-1", "above_valence_band_eV": 2.56, "below_conduction_band_eV": 0.61}]}, "structure": {"cell": {"a": 5.413, "b": 7.358, "c": 5.131}, "sites": [["Y", "4c", 0.0697, 0.25, 0.4816], ["Co", "4a", 0, 0, 0], ["O", "4c", 0.4739, 0.25, 0.5968], ["O", "8d", 0.2, 0.5488, 0.6945]], "relaxed_in": "r²SCAN", "starting_structure": "a calculated one from the Materials Project"}, "ground_state": {"method": "r²SCAN", "program": "our DFT code", "energy_above_hull_meV_per_atom": 14, "magnetic_order": "none"}, "notes_on_the_results": {"notes": ["As the Fermi level rises through the gap, the defect's charge goes from +2 to 0, then −1. (+2/0) lies 1.48 eV above the valence-band top and 1.69 eV below the conduction-band bottom. It takes more than one electron at once, but there the charge +1 lies 0.10 eV higher, so near that a negative U isn't shown. (0/−1) lies 2.56 eV above the valence-band top and 0.61 eV below the conduction-band bottom.", "Counting from the valence-band top, the study from r²SCAN's energies, in the same gap, has (+2/+1) at 1.67 eV; (+1/0) at 2.31 eV; (0/−1) at 2.61 eV.", "At a charge of +2, it has 6 O at 1.88 Å, where Co had 6 O at 1.91 to 1.94 Å. At a charge of 0, with four unpaired electrons and 63% of the atoms' spin on one Co, it has 6 O at 1.83 to 1.98 Å, where Co had 6 O at 1.91 to 1.94 Å. At a charge of −1, with five unpaired electrons and 81% of the atoms' spin on one Co and one V, it has 6 O at 1.91 to 1.99 Å, where Co had 6 O at 1.91 to 1.94 Å.", "At a charge of −1, HSE06 leaves a force of 1.2 eV/Å, net of any in the perfect cell, on an atom, so that state might gain up to some tenths of an eV by relaxing.", "The remaining notes are on the crystal's structure and ground state.", "The crystal lies 14 meV per atom above another structure of this formula, one from our own calculations in space group P2_1/m.", "At its size, the gap in r²SCAN is typically 20 to 40% too narrow, by our tests, and can be under half the real one."]}, "run_times": {"this_property": ["Our DFT code, r²SCAN single point, 2 runs (20 atoms): 9 s (54 k-points) and 15 s (200 k-points) on 4 vCPUs (AMD EPYC).", "Our DFT code, HSE06 single point with band energies (20 atoms, 90 k-points, bands at 4 k-points): 3.4 min on 16 vCPUs (AMD EPYC).", "Our DFT code, r²SCAN single point with band energies (20 atoms, 96 k-points, bands at 4 k-points): 21 s on 4 vCPUs (AMD EPYC).", "Our DFT code, r²SCAN DFPT Γ-point phonons, permittivity and Born charges with their ground state (20 atoms, 120 k-points, further k-points of its own for the field's response): 3.2 min on 16 vCPUs (AMD EPYC).", "pydefect, finite-size charge corrections, 30 runs: 2 to 4 s each on 4 vCPUs, summing to 66 s.", "Its runs, timed or not, include those on the perfect crystal, and the semilocal search for the defect's structures."]}}